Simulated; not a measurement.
{"molecule": "SnMeEt", "what": "The cross section and rate for the ionisation of ethyl(methyl)tin by electrons, with its polarisability, in the gas", "formula": "C3H8Sn", "ligands": {"Me": "methyl", "Et": "ethyl"}, "about": "Each species is calculated as one molecule in vacuum, in its lowest form found. Molecules are chosen to fill series, and some have never been made.", "series": ["The ions of MMeEt, in the gas", "The ions of SnEtX, in the gas", "The ions of SnMeX, in the gas", "The ions of SnMeₙEt, in the gas", "The ions of SnMe₂₋ₙEtₙ, in the gas"], "method": {"structure": "The lowest form found of the neutral, a singlet, from starts that the learned potential OrbMol-v2 proposed. It was relaxed in ωB97X-D3(BJ), in PySCF.", "cross_section": "The binary-encounter-Bethe (BEB) model of Kim and Rudd (Phys. Rev. A 50, 3954), a formula with no fitted constant, on the binding and kinetic energies of Hartree–Fock orbitals from PySCF 2.15.1. Those are in def2-TZVP. The level with the largest share (94%) of the orbital that ωB97X-D3(BJ)'s ion lacks is moved to ωB97M-V's vertical ionisation energy, as is any that lies above that, and the others keep Hartree–Fock's energies, which are often too deep. The rates depend strongly on those levels, so they're rougher than the peak. It's the total over all the ions that a collision gives, but leaves out excitation followed by autoionisation. Orbitals of like energies are listed together. Atoms beyond Ne have that basis uncontracted, and SBKJC core potentials, after Huo and Kim (Chem. Phys. Lett. 319, 576). Ionisation from those cores is left out.", "on_G₀W₀'s_levels": "The same sum, on ωB97X-D3(BJ)'s orbitals in that basis, with their binding energies from PySCF's G₀W₀ (density-fitted, by analytic continuation), and with no level moved. Each estimates a band of the photoelectron spectrum, without spin–orbit coupling, though beyond about 20 eV a real band often breaks up into satellites. Levels that DFT puts deeper than 40 eV only keep DFT's energies, and are marked so. A level's make-up is Löwdin's, in the free atoms' orbitals.", "dipole_and_polarisability": "ωB97M-V without its VV10 term, in PySCF, with all electrons in x2c-TZVPPall and diffuse functions. The polarisability is the electronic part alone, from the dipole in small static fields."}, "checks_against_measurements": ["On 13 measured peak cross sections of main-group molecules (etchants, CO2 and halides of Si, Ga, Ge and Sn), BEB on Hartree–Fock's levels is off by a mean of 1.54 Å² (20.6%), and it misses the limits that were set beforehand (20% in values, 50% in their differences, and 85% of those with the right sign). Its mean signed error is -9.8%, and its largest is 3.71 Å². Its differences between related molecules are 38% off, and 10 of the 11 that are clearly not zero have the right sign. On those 13, BEB on G₀W₀'s levels is off by 22.7%, and misses the limits too. On 7 more (alcohols, oxides of nitrogen and C2H2), which are too few to judge, the two are off by 12.5% and 20.6%, or 16.1% and 19.5% with a rough value for SiMe4.", "The rates, and the cross sections away from the peak, aren't checked.", "On 240 measured photoelectron bands up to 20 eV, of 50 small closed-shell molecules with no metal (matched in order), G₀W₀ is off by a mean of 0.24 eV (1.6%) and at most 1.0 eV, which passes the limit of 3% that was set beforehand. On 58 measured first bands of closed shells, many with heavy atoms, G₀W₀ is off by a mean of 0.15 eV (1.3%) and at most 0.5 eV, which passes the limit of 3% that was set beforehand. Radicals' aren't checked.", "On 16 measured polarisabilities (of hydrides, halides, three metallocenes and OsO4), ωB97M-V is off by a mean of 0.31 Å³ (3.6%), which passes the limit of 6% that was set beforehand, as do its trends. It had no case like this one, so this counts as unchecked."], "vertical_ionisation_energy_eV": {"ωB97M-V": 7.82, "PBE0-D3(BJ)": 7.72, "r²SCAN-D4": 7.68, "B2GP-PLYP-D3(BJ)": 7.83, "CCSD(T)": 7.94}, "Hartree–Fock_orbitals_[binding_eV,kinetic_eV,electrons]": [[7.8, 16.0, 2, "moved to the ionisation energy"], [9.9, 26.2, 2], [13.1, 27.6, 2], [13.6, 29.7, 2], [14.5, 22.4, 2], [14.7, 25.3, 4], [16.0, 19.3, 2], [16.1, 23.7, 2], [22.4, 32.7, 2], [24.9, 31.5, 2], [27.4, 33.9, 2], [304.9, 435.9, 6]], "BEB_cross_section_Å²": {"8 eV": 0.0598, "10 eV": 0.785, "12 eV": 1.72, "15 eV": 3.15, "20 eV": 6.3, "30 eV": 10.3, "50 eV": 13.1, "70 eV": 13.3, "100 eV": 12.5, "200 eV": 9.49, "500 eV": 5.36, "1000 eV": 3.2}, "its_peak": {"eV": 64, "Å²": 13.4}, "BEB_rate_coefficient_for_Maxwellian_electrons_m³_per_s": {"kT = 2 eV": {"value": 9.1e-16, "with_the_methods'_highest_and_lowest_ionisation_energies": [8.6e-16, 1e-15]}, "kT = 3 eV": {"value": 5.2e-15, "with_the_methods'_highest_and_lowest_ionisation_energies": [5e-15, 5.5e-15]}, "kT = 5 eV": {"value": 2.6e-14, "with_the_methods'_highest_and_lowest_ionisation_energies": [2.5e-14, 2.6e-14]}, "kT = 10 eV": {"value": 1.1e-13, "with_the_methods'_highest_and_lowest_ionisation_energies": [1.1e-13, 1.1e-13]}}, "on_G₀W₀'s_levels": {"G₀W₀_levels_[binding_eV,kinetic_eV,electrons,make-up]": [[8.0, 17.9, 2, "43% Sn 5p, 26% C 2p"], [9.5, 26.8, 2, "67% C 2p"], [12.4, 28.2, 2, "52% C 2p, 47% H 1s"], [12.7, 30.9, 2, "69% C 2p, 26% H 1s"], [13.8, 25.1, 6, "59% C 2p, 31% H 1s"], [14.9, 17.4, 2, "54% C 2p, 32% Sn 5s"], [15.1, 24.0, 2, "64% C 2p, 31% H 1s"], [19.9, 33.5, 2, "38% C 2s, 36% H 1s"], [21.9, 32.0, 2, "51% C 2s, 39% H 1s"], [23.8, 34.5, 2, "60% C 2s, 29% H 1s"], [278.9, 435.5, 6, "99% C 1s", "DFT's"]], "BEB_cross_section_Å²": {"8 eV": 0.0132, "10 eV": 0.748, "12 eV": 1.68, "15 eV": 3.44, "20 eV": 6.95, "30 eV": 11.4, "50 eV": 14.3, "70 eV": 14.5, "100 eV": 13.6, "200 eV": 10.2, "500 eV": 5.75, "1000 eV": 3.43}, "its_peak": {"eV": 62, "Å²": 14.5}, "BEB_rate_coefficient_for_Maxwellian_electrons_m³_per_s": {"kT = 2 eV": 9e-16, "kT = 3 eV": 5.4e-15, "kT = 5 eV": 2.8e-14, "kT = 10 eV": 1.2e-13}, "agreement": "Its first level, at 7.96 eV, is 2% above ωB97M-V's vertical ionisation energy. Its peak is 9% above that on Hartree–Fock's levels, and its rate at kT = 3 eV is 4% above theirs."}, "in_ωB97M-V": {"dipole_moment_D": 0.37, "mean_polarisability_Å³": 13.1}, "atoms_in_ωB97X-D3(BJ)_Å": "Sn 0.000 0.000 0.000; C -1.134 0.522 -1.786; H -0.764 -0.064 -2.634; H -2.185 0.251 -1.643; H -1.074 1.582 -2.038; C 0.021 -2.985 0.996; C -0.560 -2.105 -0.110; H 1.116 -2.964 0.987; H -0.293 -2.641 1.986; H -0.285 -4.033 0.902; H -0.258 -2.465 -1.102; H -1.657 -2.144 -0.110", "run_times": ["ωB97X-D3(BJ) relaxations of a neutral species, with its vibrations, and its single points in four functionals and with spin–orbit coupling, and its ions at that structure, its Hartree–Fock orbitals and its dipole in small fields, in PySCF (12 atoms): 739 s on 4 vCPUs (AMD EPYC).", "ωB97X-D3(BJ) single points of a neutral and its cation, with the neutral's Hartree–Fock orbitals and G0W0 levels, in PySCF (12 atoms): 61 s on 4 vCPUs (Intel Xeon)."]}